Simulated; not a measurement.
{"formula": "Pa2S5", "space_group": "C2/c", "property": "refractive index and optical absorption", "method": {"name": "r²SCAN by independent particles, moved to HSE06's gap, without excitons, local fields, phonons or spin–orbit coupling", "program": "dft", "known_error": "In our tests on 54 crystals with direct gaps over 1.2 eV, it missed the refractive index measured below the gap by 3% on average, while Abbe numbers were about a quarter too high, and absorption near the edge was often only half the measured."}, "notes": ["The onsets share the error of HSE06's gap. In our three tests on gaps that end in an empty f level, HSE06 without spin–orbit coupling lay 0 to 1.1 eV above the measured optical gap.", "The remaining notes are on the crystal's structure and ground state.", "Few compounds of Pa have been made, so a missing competing phase is likelier than usual.", "With spin–orbit coupling a gap in r²SCAN is usually too narrow, so it needn't be nearer the real one than the gap without."], "caution": "Some of these results are doubtful; see the notes after them.", "structure": {"cell": {"a": 14.452, "b": 6.212, "c": 6.915, "beta": 96.65}, "sites": [["Pa", "8f", 0.1135, 0.2225, 0.0907], ["S", "4e", 0, 0.9226, 0.25], ["S", "8f", 0.0873, 0.384, 0.4281], ["S", "8f", 0.2194, 0.0823, 0.8219]], "relaxed_in": "r²SCAN", "starting_structure": "a calculated one from the Alexandria database"}, "values": {"refractive_index_at_long_wavelengths": 3.52, "electronic_permittivity": 12.4, "refractive_index_at_589_nm": 4.52, "refractive_index_at_589_nm_by_polarisation": {"along b": 4.32, "perpendicular to the ab plane": 4.35, "along a": 4.86}, "birefringence_at_long_wavelengths": 0.27, "birefringence_at_589_nm": 0.546, "abbe_number": null, "onset_of_direct_absorption_at_1_per_μm_eV": 1.16, "onset_above_band_gap_eV": 0.11, "onset_of_direct_absorption_at_10_per_μm_eV": 1.71, "direct_absorption_at_589_nm_per_μm": 25, "efficiency_of_an_ideal_solar_cell_0.5_μm_thick_by_direct_absorption_percent": 28.7}, "ground_state": {"method": "r²SCAN", "program": "dft", "energy_above_hull_meV_per_atom": 0, "magnetic_order": "none"}, "notes_on_the_results": {"notes": ["Every transition is moved up by 0.54 eV, which makes the least direct gap 1.06 eV, as in HSE06. That is also its band gap, to within 0.02 eV.", "The transition across r²SCAN's least direct gap, at Γ, is weak: its Kane energy 2|p|²/m is 0.32 eV, as a mean over polarisations. No transition at that point up to 3.0 eV higher has a mean Kane energy of 1 eV.", "Some polarisation reaches 1 per μm at 1.07 eV, and at 1.33 eV all of them do, a spread of 0.26 eV. The first polarisation lies nearly perpendicular to the bc plane and the last along b, 90° apart.", "Up to 8 eV, the mean ε₂, smoothed by 0.1 eV, has a peak of 16 at 2.5 eV.", "Light of 589 nm lies above the direct gap, so the index there is the real part of a complex one, which we haven't tested and which can change fast with the wavelength. The mean index doesn't rise from 656 nm to 486, where it is 4.31 and 3.77, so it has no Abbe number.", "Sunlight (AM1.5G) offers 45.8 mA/cm² above the band gap of 1.05 eV, of which a film 500 nm thick on a mirror, with no reflection at its front, absorbs 41.4. With only the radiative loss of a perfect absorber with that gap, a film's efficiency would be 28.7%. That is as uncertain as the absorption near the edge.", "The shift exceeds the gap that it corrects, so the strength of the absorption near the edge is uncertain. If p, d or f levels of Pa form a band edge, spin–orbit coupling mixes them, which can brighten a weak or forbidden transition, though not one that parity forbids, and can shrink the spread between polarisations. r²SCAN misplaces the f levels of Pa, so the transitions from or to them are unreliable.", "Spin–orbit coupling, which is left out, narrows the least direct gap by 0.12 eV, and may move the onsets by as much.", "The remaining notes are on the crystal's structure and ground state.", "At its size, the gap in r²SCAN is typically 20 to 40% too narrow, by our tests, and can be under half the real one."]}, "run_times": {"this_property": ["HSE06 single point with band energies (14 atoms, 50 k-points, bands at 5 k-points): 2.2 min on 16 vCPUs (AMD EPYC).", "r²SCAN single point with independent-particle optics (14 atoms, 120 k-points, 60-point k-mesh for the optics, 163 bands, k·p interpolation between the k-points): 2.1 min on 4 vCPUs (Intel Xeon).", "r²SCAN single point with independent-particle optics (14 atoms, 120 k-points, 1 k-point for the optics, 69 empty bands): 55 s on 4 vCPUs (Intel Xeon).", "Together these used 47 vCPU-minutes."]}}